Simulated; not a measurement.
{"formula": "VRhAs", "space_group": "P-62m", "property": "Bader charges", "method": {"name": "r²SCAN, with Bader's analysis of the density", "program": "our DFT code", "known_error": "In our tests on over 100 crystals, our DFT code's and VASP's mean charges of an element differed by 0.01 e in the median, and by about 0.3 e at most, in perchlorates, where our DFT code's match a calculation with all the electrons."}, "notes": ["Sites are numbered by element in the order of the structure's list, and are given only where an element's atoms differ by 0.05 e or more.", "A Bader charge is not an oxidation state: in a salt it's usually smaller, and in an alloy it also counts how the atoms share the space.", "Our own script averages the atoms' charges, and gives any maximum of the density on a bond between two like atoms of a non-metal or metalloid to those atoms.", "Electrons between the atoms, as in an electride, count as an atom's unless the density has a maximum there.", "The remaining notes are on the crystal's structure and ground state.", "r²SCAN can give a metal moments that are too large, or that the real one lacks, and can choose the wrong order.", "r²SCAN's large moments on V made several metals' volumes over 5% too large in our tests."], "caution": "The crystal's structure or ground state is in some doubt; see the notes after the results.", "structure": {"cell": {"a": 6.342, "c": 3.802}, "sites": [["V", "3f", 0.412, 0, 0], ["Rh", "3g", 0.7443, 0, 0.5], ["As", "1a", 0, 0, 0], ["As", "2d", "1/3", "2/3", 0.5]], "relaxed_in": "r²SCAN", "starting_structure": "a calculated one from the Open Quantum Materials Database"}, "values": {"mean_charges_e": {"V": 1.17, "Rh": -0.56, "As": -0.61}, "charges_of_unlike_sites_e": {"As1": -0.36, "As2": -0.74}, "mean_basin_volumes_Å3": {"V": 10.8, "Rh": 16.6, "As": 16.7}}, "ground_state": {"method": "r²SCAN", "program": "our DFT code", "energy_above_hull_meV_per_atom": 32, "magnetic_order": "antiferromagnetic"}, "notes_on_the_results": {"notes": ["The remaining notes are on the crystal's structure and ground state.", "The crystal lies 32 meV per atom above another structure of this formula, one from the Materials Project in space group Pnma.", "A non-collinear magnetic order, of which none was calculated, is likely to be lower.", "In its magnetic order, a distortion strains the crystal by up to 0.2% and shifts atoms by up to 0.03 Å, which is averaged out in the structure that is given.", "The ground state's bands, in r²SCAN, touch or overlap only slightly, and that functional can close a real gap."]}, "run_times": {"this_property": ["Our DFT code, r²SCAN single point with Bader charges (18 atoms, 384 k-points, spin-polarised): 52 s on 16 vCPUs (AMD EPYC)."]}}